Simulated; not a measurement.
{"formula": "Ti5Zn6In", "space_group": "Immm", "property": "orbital make-up of the electronic states", "method": {"name": "r²SCAN, with Löwdin's projections of the states", "program": "our DFT code", "known_error": "In our tests on 61 crystals, our DFT code and VASP agreed within 0.05 eV on a centre and 1 point on a share nine times in ten, but another choice of orbitals often changes a share by 10 to 60% of itself, and typically moves a centre by 0.1 eV, or by 0.3 for an early metal's d and 0.7 for a metal's p."}, "notes": ["Our DFT code projects the states on free atoms' orbitals, made orthogonal by Löwdin's method, and our own script averages over energy, so counts and shares are approximate.", "A shell's centre is the mean energy of the middle 80% of its filled states, over all its element's atoms, and its marks are the means around their 10% and 90% points. Its count includes its share of the bonds, so a formally empty shell has one too.", "In our tests against measurement (in arXiv:1505.05245 and arXiv:2007.11150), r²SCAN put the d states of Zn and Cd 1.6 to 3.2 eV too high.", "Energies are from the Fermi level, and states are counted down to −17 eV. A shell may have gaps between its marks, so its centre is a mean and needn't be a level. Weight in a distant band can pull a mark far out, and the centre too.", "Densities of states are of both spins, and are converged to about 5%, except beside narrow peaks and in dips. Those at the Fermi level are averaged over about 0.1 eV, so beside a steep edge they take in its tail.", "The rest of the states lies in shells that aren't named, such as most elements' outer s, or in no orbital, as between the atoms. Most metals' empty p shells aren't projected on, so their neighbours' counts and shares take in part of that weight.", "These states are calculated without spin–orbit coupling, which would split In 5p.", "The remaining notes are on the crystal's structure and ground state.", "r²SCAN can give a metal moments that are too large, or that the real one lacks, and can choose the wrong order."], "values": {"filled_shells": {"Ti 3d": {"electrons_per_atom": 3.2, "centre_eV": -1.52, "lower_mark_eV": -4.4, "upper_mark_eV": -0.4}, "Zn 3d": {"electrons_per_atom": 9.9, "centre_eV": -7.43, "lower_mark_eV": -7.7, "upper_mark_eV": -7.1}, "In 5s": {"electrons_per_atom": 1.4, "centre_eV": -6.51, "lower_mark_eV": -9.2, "upper_mark_eV": -2.6}, "In 5p": {"electrons_per_atom": 3.1, "centre_eV": -3.63, "lower_mark_eV": -7.4, "upper_mark_eV": -1.1}}, "states_at_the_fermi_level_per_eV_per_atom": 0.4, "mean_states_per_eV_per_atom_in_ranges_from_the_fermi_level": {"−1.5 to 0 eV": 0.69, "−0.3 to 0 eV": 0.42, "0 to 0.3 eV": 0.5, "0 to 1.5 eV": 0.74}, "shares_at_the_fermi_level_percent": {"Ti 3d": 76, "In 5p": 4, "Zn 3d": 1, "In 5s": 1, "the rest": 18}, "states_at_the_fermi_level_per_eV_per_atom_of_its_element": {"Ti 3d": 0.73, "Zn 3d": 0.011, "In 5s": 0.039, "In 5p": 0.19}}, "structure": {"cell": {"a": 4.019, "b": 7.752, "c": 12.197}, "sites": [["Ti", "2a", 0, 0, 0], ["Ti", "4i", 0, 0, 0.328], ["Ti", "4j", 0.5, 0, 0.1637], ["Zn", "4h", 0, 0.2543, 0.5], ["Zn", "8l", 0, 0.2481, 0.1704], ["In", "2d", 0.5, 0, 0.5]], "relaxed_in": "r²SCAN", "starting_structure": "a calculated one from the Alexandria database"}, "ground_state": {"method": "r²SCAN", "program": "our DFT code", "energy_above_hull_meV_per_atom": 77, "magnetic_order": "antiferromagnetic"}, "notes_on_the_results": {"notes": ["Within 1.5 eV of the Fermi level the density of states, per eV and atom and averaged over about 0.1 eV, is highest (1.01) at the upper end of that range. Within 1.5 eV of the Fermi level it is lowest (0.39) at −0.05 eV."]}, "run_times": {"this_property": ["Our DFT code, r²SCAN single point with density of states (24 atoms, 135 k-points, 864-point k-mesh for the density of states, spin-polarised): 1.7 min on 16 vCPUs (AMD EPYC)."]}}